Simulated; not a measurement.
{"formula": "CeNiZn2", "space_group": "Cmcm", "property": "plasma frequency and Fermi velocity", "method": {"name": "r²SCAN", "program": "The DFT code and BoltzTraP2 26.3.1", "known_error": "In our tests on 28 metals, its plasma frequencies missed the measured ones by 13% in the median and were mostly too high, most of all in the magnets Fe and FeSn, at 1.7 and 2.6 times the measured."}, "notes": ["BoltzTraP2 interpolated the bands from 3122 irreducible k-points. The sums over the Fermi surface are at 300 K, without spin–orbit coupling, averaged over magnetic domains. The plasma frequency is Drude's, unscreened. All electrons are taken to have one mean free path λ, which isn't calculated. Correlations that make electrons heavier are left out.", "These are the figures of the magnetic order that is given, and can change much with that order.", "Where Ce's 4f states lie at the Fermi level, their correlation can make the real velocity and plasma frequency far lower.", "The remaining notes are on the crystal's structure and ground state.", "r²SCAN leaves the 4f electron of trivalent Ce at the Fermi level, which can make an insulator a metal. A partly filled 4f shell has several states in r²SCAN, and a calculation can end in one that is up to 0.1 eV per atom above the lowest.", "r²SCAN can give a metal moments that are too large, or that the real one lacks, and can choose the wrong order."], "caution": "The crystal's structure or ground state is in some doubt; see the notes after the results.", "structure": {"cell": {"a": 4.122, "b": 9.196, "c": 7.324}, "sites": [["Ce", "4c", 0, 0.0591, 0.25], ["Ni", "4c", 0, 0.7928, 0.25], ["Zn", "8f", 0, 0.3466, 0.0516]], "relaxed_in": "r²SCAN", "starting_structure": "a calculated one from the Alexandria database"}, "values": {"plasma_frequency_eV": 1.58, "rms_fermi_velocity_1e5_m_per_s": 1.35, "resistivity_times_mean_free_path_1e-16_ohm_m2": 33.0, "lowest_plasma_frequency_eV": 1.43, "highest_plasma_frequency_eV": 1.71, "resistivity_times_mean_free_path_along_best_axis_1e-16_ohm_m2": 28.9, "resistivity_times_mean_free_path_along_worst_axis_1e-16_ohm_m2": 38.4}, "ground_state": {"method": "r²SCAN", "program": "dft", "energy_above_hull_meV_per_atom": 0, "magnetic_order": "antiferromagnetic"}, "notes_on_the_results": {"notes": ["The plasma frequency is 1.71 eV along a, 1.60 along c and 1.43 along b, with a root mean square of 1.58. On their own k-mesh, these sums have 0.91 states per eV and atom at the Fermi level.", "The resistivity times λ is 28.9 × 10⁻¹⁶ Ω m² along a, 33.0 along c and 38.4 along b, with a harmonic mean of 33.0.", "The remaining notes are on the crystal's structure and ground state.", "In its magnetic order, a distortion strains the crystal by up to 0.5% and shifts atoms by up to 0.02 Å, which is averaged out in the structure that is given."]}, "run_times": {"this_property": ["r²SCAN single point with band energies, 13 runs (16 atoms, 384 k-points, spin-polarised): from 2.1 min (bands at 164 k-points) to 4.2 min (bands at 320 k-points) on 16 vCPUs (Intel Xeon), summing to 43 min.", "BoltzTraP2, band interpolation and Boltzmann transport, 4 runs (16 atoms, 18 bands): from 4 s (164 irreducible k-points) to 59 s (3,122 irreducible k-points) on 4 vCPUs (AMD EPYC), summing to 76 s.", "Together these used 12 vCPU-hours."]}}